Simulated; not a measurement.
{"material": "amorphous Nb₀.₉Ga₀.₁O₂.₄ on 4H-SiC", "family": "amorphous insulators on GaN and silicon carbide", "design": {"channel": "4H-SiC", "host": "Nb", "guest": "Ga", "share": 0.1, "nitrogen": 0}, "what": "one periodic stack of amorphous Nb₀.₉Ga₀.₁O₂.₄ and 4H-SiC(0001), with two interfaces", "formula": "Ga3Nb25C120H24O79Si120", "method": "Quenched from the melt with the learned potential PET-MAD, and partly relaxed in r²SCAN with the channel's inner planes held. The barriers use this stack's line-up, HSE06 edges for the channel, and dielectric-dependent PBE0 edges for the vibrating glass. The channel is two mirrored halves, whose backs are capped with hydrogen and face each other across a gap.", "check_against_measurements": {"summary": "Barriers for holes were compared with 18 photoemission values from three groups, mostly of simple oxides on GaN. A change of insulator within one group's values was 0.63 eV off, against 1.03 eV for predicting no change, but among the metal oxides alone it was hardly better than predicting no change. Barriers for electrons failed the same check (1.6 eV off, no better than no change), and oxynitrides, the interface's own dipole and the other properties are unchecked.", "properties": {"barrier for holes": {"bar": "missed, with an error in a change of 0.63 eV, where 0.5 was allowed and predicting no change gives 1.03", "least_change_taken_as_resolved": "0.65 eV"}}, "failed": {"barrier for electrons": "an error in a change of 1.63 eV, against a bar of 0.50 and 1.60 for predicting no change"}}, "caveats": ["The hybrid's gaps of these glasses can miss those of real films by about 2 eV either way. Silica's is 9.9 eV against a measured 8.9 (Afanas'ev and Stesmans, 2000), and MgO's barriers on GaN are 2.3 eV for holes and 0.1 for electrons, against a measured 1.2 and 2.8 (Supardan and colleagues, 2019)."], "caution": "Some of these results are doubtful; see the notes after them.", "quench_ps": 13.8, "barriers_ev": {"electrons": 0.005, "holes": 2.266}, "r2scan_gap_at_one_k_point_ev": 1.994, "largest_force_left_ev_angstrom": 0.07, "structure_from_learned_potential": {"lattice_angstrom": [[9.228, 5.328, 0.0], [-9.228, 5.328, 0.0], [0.0, 0.0, 49.805]], "sites_fractional": [["Si", 0.0014, 0.4998, 0.55], ["Si", 0.162, 0.8326, 0.5507], ["Si", 0.0016, 0.0022, 0.5507], ["Si", 0.1652, 0.3341, 0.5501], ["Si", 0.335, 0.6729, 0.5507], ["Si", 0.3308, 0.1702, 0.5509], ["Si", 0.5034, 0.5029, 0.5507], ["Si", 0.664, 0.8323, 0.5508], ["Si", 0.5011, 0.0016, 0.5503], ["Si", 0.6641, 0.3305, 0.5509], ["Si", 0.8326, 0.669, 0.55], ["Si", 0.8325, 0.1701, 0.551], ["C", 0.1667, 0.6685, 0.5379], ["C", 0.332, 0.0013, 0.5391], ["C", 0.1656, 0.1685, 0.5373], ["C", 0.3341, 0.5028, 0.539], ["C", 0.5007, 0.8359, 0.5373], ["C", 0.4996, 0.3343, 0.5382], ["C", 0.667, 0.6684, 0.5372], ["C", 0.8326, 0.0012, 0.5391], ["C", 0.666, 0.1671, 0.5373], ["C", 0.8324, 0.5002, 0.5388], ["C", 0.9985, 0.8347, 0.5373], ["C", 0.9995, 0.3334, 0.5372], ["Si", 0.1668, 0.6671, 0.4999], ["Si", 0.333, 0.0002, 0.5003], ["Si", 0.1663, 0.1669, 0.4997], ["Si", 0.3335, 0.5006, 0.5003], ["Si", 0.5003, 0.8339, 0.4997], ["Si", 0.4999, 0.3334, 0.5001], ["Si", 0.6667, 0.6671, 0.4997], ["Si", 0.8331, 0.0002, 0.5004], ["Si", 0.6666, 0.1666, 0.4997], ["Si", 0.8329, 0.4998, 0.5002], ["Si", 0.9996, 0.8336, 0.4997], ["Si", 0.9997, 0.333, 0.4997], ["C", 0.1667, 0.5, 0.4871], ["C", 0.3333, 0.8333, 0.4871], ["C", 0.1667, 1.0, 0.4871], ["C", 0.3333, 0.3333, 0.4871], ["C", 0.5, 0.6667, 0.4871], ["C", 0.5, 0.1667, 0.4871], ["C", 0.6667, 0.5, 0.4871], ["C", 0.8333, 0.8333, 0.4871], ["C", 0.6667, 1.0, 0.4871], ["C", 0.8333, 0.3333, 0.4871], ["C", 0.0, 0.6667, 0.4871], ["C", 0.0, 0.1667, 0.4871], ["Si", 0.1667, 0.5, 0.4491], ["Si", 0.3333, 0.8333, 0.4491], ["Si", 0.1667, 1.0, 0.4491], ["Si", 0.3333, 0.3333, 0.4491], ["Si", 0.5, 0.6667, 0.4491], ["Si", 0.5, 0.1667, 0.4491], ["Si", 0.6667, 0.5, 0.4491], ["Si", 0.8333, 0.8333, 0.4491], ["Si", 0.6667, 1.0, 0.4491], ["Si", 0.8333, 0.3333, 0.4491], ["Si", 0.0, 0.6667, 0.4491], ["Si", 0.0, 0.1667, 0.4491], ["C", 0.1667, 0.6667, 0.4365], ["C", 0.3333, 0.0, 0.4365], ["C", 0.1667, 0.1667, 0.4365], ["C", 0.3333, 0.5, 0.4365], ["C", 0.5, 0.8333, 0.4365], ["C", 0.5, 0.3333, 0.4365], ["C", 0.6667, 0.6667, 0.4365], ["C", 0.8333, 0.0, 0.4365], ["C", 0.6667, 0.1667, 0.4365], ["C", 0.8333, 0.5, 0.4365], ["C", 0.0, 0.8333, 0.4365], ["C", 0.0, 0.3333, 0.4365], ["Si", 0.1667, 0.6667, 0.3986], ["Si", 0.3333, 0.0, 0.3986], ["Si", 0.1667, 0.1667, 0.3986], ["Si", 0.3333, 0.5, 0.3986], ["Si", 0.5, 0.8333, 0.3986], ["Si", 0.5, 0.3333, 0.3986], ["Si", 0.6667, 0.6667, 0.3986], ["Si", 0.8333, 0.0, 0.3986], ["Si", 0.6667, 0.1667, 0.3986], ["Si", 0.8333, 0.5, 0.3986], ["Si", 0.0, 0.8333, 0.3986], ["Si", 0.0, 0.3333, 0.3986], ["C", 1.0, 0.5, 0.386], ["C", 0.1667, 0.8333, 0.386], ["C", 0.0, 0.0, 0.386], ["C", 0.1667, 0.3333, 0.386], ["C", 0.3333, 0.6667, 0.386], ["C", 0.3333, 0.1667, 0.386], ["C", 0.5, 0.5, 0.386], ["C", 0.6667, 0.8333, 0.386], ["C", 0.5, 1.0, 0.386], ["C", 0.6667, 0.3333, 0.386], ["C", 0.8333, 0.6667, 0.386], ["C", 0.8333, 0.1667, 0.386], ["Si", 1.0, 0.5, 0.348], ["Si", 0.1667, 0.8333, 0.348], ["Si", 0.0, 0.0, 0.348], ["Si", 0.1667, 0.3333, 0.348], ["Si", 0.3333, 0.6667, 0.348], ["Si", 0.3333, 0.1667, 0.348], ["Si", 0.5, 0.5, 0.348], ["Si", 0.6667, 0.8333, 0.348], ["Si", 0.5, 1.0, 0.348], ["Si", 0.6667, 0.3333, 0.348], ["Si", 0.8333, 0.6667, 0.348], ["Si", 0.8333, 0.1667, 0.348], ["C", 0.1667, 0.6667, 0.3353], ["C", 0.3333, 0.0, 0.3353], ["C", 0.1667, 0.1667, 0.3353], ["C", 0.3333, 0.5, 0.3353], ["C", 0.5, 0.8333, 0.3353], ["C", 0.5, 0.3333, 0.3353], ["C", 0.6667, 0.6667, 0.3353], ["C", 0.8333, 0.0, 0.3353], ["C", 0.6667, 0.1667, 0.3353], ["C", 0.8333, 0.5, 0.3353], ["C", 0.0, 0.8333, 0.3353], ["C", 0.0, 0.3333, 0.3353], ["H", 0.1667, 0.6667, 0.3139], ["H", 0.3333, 0.0, 0.3139], ["H", 0.1667, 0.1667, 0.3139], ["H", 0.3333, 0.5, 0.3139], ["H", 0.5, 0.8333, 0.3139], ["H", 0.5, 0.3333, 0.3139], ["H", 0.6667, 0.6667, 0.3139], ["H", 0.8333, 0.0, 0.3139], ["H", 0.6667, 0.1667, 0.3139], ["H", 0.8333, 0.5, 0.3139], ["H", 0.0, 0.8333, 0.3139], ["H", 0.0, 0.3333, 0.3139], ["Si", 0.0034, 0.5065, 0.9997], ["Si", 0.1685, 0.8347, 0.0004], ["Si", 0.0006, 0.0029, 0.0004], ["Si", 0.1649, 0.3344, 0.9999], ["Si", 0.3373, 0.6709, 0.9992], ["Si", 0.3341, 0.1674, 0.9995], ["Si", 0.5042, 0.4996, 0.9994], ["Si", 0.6708, 0.8336, 0.0009], ["Si", 0.5008, 0.9973, 0.9995], ["Si", 0.6683, 0.3353, 0.0001], ["Si", 0.8342, 0.6682, 0.0012], ["Si", 0.8354, 0.1691, 0.0009], ["C", 0.1706, 0.6692, 0.0128], ["C", 0.3355, 0.0015, 0.0121], ["C", 0.1678, 0.1682, 0.0127], ["C", 0.3358, 0.5017, 0.011], ["C", 0.5033, 0.8336, 0.0127], ["C", 0.5007, 0.3327, 0.0125], ["C", 0.6675, 0.666, 0.0132], ["C", 0.8352, 0.0025, 0.0131], ["C", 0.6668, 0.167, 0.0118], ["C", 0.8349, 0.5017, 0.0128], ["C", 0.0011, 0.8358, 0.0126], ["C", 0.0006, 0.3377, 0.0125], ["Si", 0.1675, 0.667, 0.0505], ["Si", 0.3337, 0.0003, 0.0503], ["Si", 0.1669, 0.1668, 0.0505], ["Si", 0.3339, 0.5004, 0.0499], ["Si", 0.5003, 0.8332, 0.0505], ["Si", 0.4999, 0.3332, 0.0504], ["Si", 0.6664, 0.6662, 0.0508], ["Si", 0.8338, 0.0005, 0.0508], ["Si", 0.6663, 0.1666, 0.0503], ["Si", 0.8336, 0.5002, 0.0506], ["Si", 0.0003, 0.8339, 0.0506], ["Si", 0.0002, 0.3344, 0.0505], ["C", 0.1667, 0.5, 0.0631], ["C", 0.3333, 0.8333, 0.0631], ["C", 0.1667, 1.0, 0.0631], ["C", 0.3333, 0.3333, 0.0631], ["C", 0.5, 0.6667, 0.0631], ["C", 0.5, 0.1667, 0.0631], ["C", 0.6667, 0.5, 0.0631], ["C", 0.8333, 0.8333, 0.0631], ["C", 0.6667, 1.0, 0.0631], ["C", 0.8333, 0.3333, 0.0631], ["C", 0.0, 0.6667, 0.0631], ["C", 0.0, 0.1667, 0.0631], ["Si", 0.1667, 0.5, 0.1011], ["Si", 0.3333, 0.8333, 0.1011], ["Si", 0.1667, 1.0, 0.1011], ["Si", 0.3333, 0.3333, 0.1011], ["Si", 0.5, 0.6667, 0.1011], ["Si", 0.5, 0.1667, 0.1011], ["Si", 0.6667, 0.5, 0.1011], ["Si", 0.8333, 0.8333, 0.1011], ["Si", 0.6667, 1.0, 0.1011], ["Si", 0.8333, 0.3333, 0.1011], ["Si", 0.0, 0.6667, 0.1011], ["Si", 0.0, 0.1667, 0.1011], ["C", 0.1667, 0.6667, 0.1138], ["C", 0.3333, 0.0, 0.1138], ["C", 0.1667, 0.1667, 0.1138], ["C", 0.3333, 0.5, 0.1138], ["C", 0.5, 0.8333, 0.1138], ["C", 0.5, 0.3333, 0.1138], ["C", 0.6667, 0.6667, 0.1138], ["C", 0.8333, 0.0, 0.1138], ["C", 0.6667, 0.1667, 0.1138], ["C", 0.8333, 0.5, 0.1138], ["C", 0.0, 0.8333, 0.1138], ["C", 0.0, 0.3333, 0.1138], ["Si", 0.1667, 0.6667, 0.1517], ["Si", 0.3333, 0.0, 0.1517], ["Si", 0.1667, 0.1667, 0.1517], ["Si", 0.3333, 0.5, 0.1517], ["Si", 0.5, 0.8333, 0.1517], ["Si", 0.5, 0.3333, 0.1517], ["Si", 0.6667, 0.6667, 0.1517], ["Si", 0.8333, 0.0, 0.1517], ["Si", 0.6667, 0.1667, 0.1517], ["Si", 0.8333, 0.5, 0.1517], ["Si", 0.0, 0.8333, 0.1517], ["Si", 0.0, 0.3333, 0.1517], ["C", 1.0, 0.5, 0.1642], ["C", 0.1667, 0.8333, 0.1642], ["C", 0.0, 0.0, 0.1642], ["C", 0.1667, 0.3333, 0.1642], ["C", 0.3333, 0.6667, 0.1642], ["C", 0.3333, 0.1667, 0.1642], ["C", 0.5, 0.5, 0.1642], ["C", 0.6667, 0.8333, 0.1642], ["C", 0.5, 1.0, 0.1642], ["C", 0.6667, 0.3333, 0.1642], ["C", 0.8333, 0.6667, 0.1642], ["C", 0.8333, 0.1667, 0.1642], ["Si", 1.0, 0.5, 0.2022], ["Si", 0.1667, 0.8333, 0.2022], ["Si", 0.0, 0.0, 0.2022], ["Si", 0.1667, 0.3333, 0.2022], ["Si", 0.3333, 0.6667, 0.2022], ["Si", 0.3333, 0.1667, 0.2022], ["Si", 0.5, 0.5, 0.2022], ["Si", 0.6667, 0.8333, 0.2022], ["Si", 0.5, 1.0, 0.2022], ["Si", 0.6667, 0.3333, 0.2022], ["Si", 0.8333, 0.6667, 0.2022], ["Si", 0.8333, 0.1667, 0.2022], ["C", 0.1667, 0.6667, 0.2149], ["C", 0.3333, 0.0, 0.2149], ["C", 0.1667, 0.1667, 0.2149], ["C", 0.3333, 0.5, 0.2149], ["C", 0.5, 0.8333, 0.2149], ["C", 0.5, 0.3333, 0.2149], ["C", 0.6667, 0.6667, 0.2149], ["C", 0.8333, 0.0, 0.2149], ["C", 0.6667, 0.1667, 0.2149], ["C", 0.8333, 0.5, 0.2149], ["C", 0.0, 0.8333, 0.2149], ["C", 0.0, 0.3333, 0.2149], ["H", 0.1667, 0.6667, 0.2364], ["H", 0.3333, 0.0, 0.2364], ["H", 0.1667, 0.1667, 0.2364], ["H", 0.3333, 0.5, 0.2364], ["H", 0.5, 0.8333, 0.2364], ["H", 0.5, 0.3333, 0.2364], ["H", 0.6667, 0.6667, 0.2364], ["H", 0.8333, 0.0, 0.2364], ["H", 0.6667, 0.1667, 0.2364], ["H", 0.8333, 0.5, 0.2364], ["H", 0.0, 0.8333, 0.2364], ["H", 0.0, 0.3333, 0.2364], ["O", 0.0937, 0.2015, 0.9214], ["Nb", 0.3887, 0.8346, 0.9385], ["O", 0.0189, 0.9288, 0.7725], ["Ga", 0.5098, 0.177, 0.7799], ["O", 0.1283, 0.9941, 0.6279], ["O", 0.5267, 0.496, 0.9667], ["O", 0.3528, 0.8168, 0.6372], ["Nb", 0.1717, 0.1672, 0.6099], ["O", 0.6858, 0.8682, 0.7249], ["O", 0.6182, 0.3544, 0.7987], ["Nb", 0.4799, 0.8323, 0.6105], ["O", 0.8351, 0.6709, 0.9677], ["O", 0.1559, 0.6023, 0.6846], ["O", 0.692, 0.8319, 0.9685], ["O", 0.6808, 0.6583, 0.9243], ["O", 0.8313, 0.1868, 0.5838], ["O", 0.8116, 0.9842, 0.9225], ["Nb", 0.5016, 0.7832, 0.8713], ["O", 0.5266, 0.5175, 0.5832], ["Nb", 0.1708, 0.7033, 0.6568], ["Nb", 0.3817, 0.3223, 0.727], ["Nb", 0.5456, 0.4217, 0.8237], ["O", 0.6469, 0.8155, 0.5837], ["O", 0.4868, 0.2754, 0.7477], ["O", 0.6562, 0.3083, 0.5835], ["O", 0.2597, 0.3441, 0.7554], ["O", 0.5608, 0.3398, 0.9147], ["O", 0.8395, 0.1705, 0.9678], ["Nb", 0.7328, 0.7555, 0.8367], ["O", 0.1973, 0.7284, 0.922], ["Nb", 0.0298, 0.3786, 0.6112], ["Nb", 0.0268, 0.679, 0.9412], ["O", 0.9992, 0.0108, 0.9667], ["O", 0.1451, 0.5286, 0.632], ["O", 0.2206, 0.9739, 0.836], ["Nb", 0.8777, 0.9128, 0.748], ["Ga", 0.4569, 0.688, 0.804], ["O", 0.9639, 0.8696, 0.7187], ["O", 0.2516, 0.9017, 0.733], ["O", 0.5234, 0.6989, 0.6278], ["O", 0.4907, 0.8002, 0.9134], ["O", 0.325, 0.2835, 0.6357], ["O", 0.7023, 0.8167, 0.8709], ["O", 0.2329, 0.1486, 0.7112], ["O", 0.1085, 0.1698, 0.8104], ["O", 0.315, 0.1805, 0.5833], ["Nb", 0.678, 0.1853, 0.6104], ["O", 0.0123, 0.4912, 0.5824], ["O", 0.6728, 0.3496, 0.9671], ["O", 0.4558, 0.2582, 0.8469], ["O", 0.7861, 0.9727, 0.782], ["O", 0.4693, 0.7382, 0.7685], ["Nb", 0.1632, 0.9433, 0.7092], ["O", 0.3259, 0.168, 0.9664], ["O", 0.9188, 0.8667, 0.8249], ["O", 0.4084, 0.8958, 0.8636], ["O", 0.0099, 0.5299, 0.9671], ["O", 0.5648, 0.8138, 0.8311], ["O", 0.6618, 0.1596, 0.7654], ["O", 0.0078, 0.6884, 0.6346], ["Nb", 0.1997, 0.361, 0.7903], ["O", 0.1369, 0.8228, 0.5832], ["Nb", 0.653, 0.6574, 0.6101], ["O", 0.9821, 0.8239, 0.9274], ["O", 0.3663, 0.3756, 0.8082], ["O", 0.6304, 0.5163, 0.6372], ["O", 0.148, 0.319, 0.9674], ["Nb", 0.13, 0.0127, 0.8052], ["O", 0.0171, 0.0054, 0.5837], ["O", 0.263, 0.5478, 0.8024], ["O", 0.495, 0.9784, 0.967], ["O", 0.7314, 0.7124, 0.7577], ["O", 0.1549, 0.3252, 0.5834], ["Nb", 0.618, 0.2001, 0.9063], ["O", 0.1638, 0.8268, 0.9676], ["O", 0.4664, 0.5292, 0.7216], ["O", 0.3473, 0.6915, 0.9662], ["O", 0.469, 0.0342, 0.9191], ["O", 0.504, 0.0638, 0.8128], ["O", 0.5933, 0.6246, 0.8082], ["O", 0.8311, 0.6814, 0.5833], ["Nb", 0.8287, 0.1481, 0.7691], ["O", 0.8198, 0.2474, 0.9135], ["O", 0.8279, 0.8036, 0.625], ["O", 0.3486, 0.6997, 0.5832], ["Nb", 0.4214, 0.0582, 0.8441], ["O", 0.6395, 0.0071, 0.6253], ["O", 0.7011, 0.5706, 0.8471], ["Nb", 0.0014, 0.8165, 0.6104], ["Nb", 0.4999, 0.336, 0.6519], ["O", 0.048, 0.2193, 0.6268], ["O", 0.8472, 0.5308, 0.9263], ["Nb", 0.8152, 0.8265, 0.9403], ["O", 0.9932, 0.3051, 0.7855], ["O", 0.8475, 0.3197, 0.6281], ["O", 0.1859, 0.8716, 0.6757], ["O", 0.3823, 0.602, 0.8675], ["O", 0.6035, 0.1686, 0.8713], ["O", 0.9178, 0.1105, 0.7397], ["O", 0.3046, 0.0927, 0.7868], ["Ga", 0.1766, 0.1763, 0.9519], ["Nb", 0.9157, 0.1742, 0.9337], ["O", 0.5586, 0.2108, 0.638], ["Nb", 0.6594, 0.4803, 0.9414], ["Nb", 0.5681, 0.702, 0.7422], ["O", 0.5145, 0.0031, 0.5835], ["O", 0.4803, 0.337, 0.6885]]}, "structure_after_r2scan": {"lattice_angstrom": [[9.228, 5.328, 0.0], [-9.228, 5.328, 0.0], [0.0, 0.0, 49.805]], "sites_fractional": [["Si", 0.0007, 0.498, 0.5498], ["Si", 0.1614, 0.8307, 0.5503], ["Si", 0.0001, 0.9998, 0.5502], ["Si", 0.1642, 0.3321, 0.5498], ["Si", 0.3342, 0.6711, 0.5504], ["Si", 0.3297, 0.1685, 0.5506], ["Si", 0.5028, 0.5008, 0.5504], ["Si", 0.6635, 0.8303, 0.5506], ["Si", 0.5004, 0.9999, 0.55], ["Si", 0.663, 0.3284, 0.5505], ["Si", 0.8318, 0.6667, 0.5497], ["Si", 0.8321, 0.1686, 0.5505], ["C", 0.166, 0.6667, 0.5377], ["C", 0.3315, 0.9999, 0.539], ["C", 0.1645, 0.1666, 0.5371], ["C", 0.3336, 0.5011, 0.539], ["C", 0.5004, 0.8343, 0.5372], ["C", 0.4987, 0.3326, 0.538], ["C", 0.6665, 0.6669, 0.5372], ["C", 0.8318, 0.9996, 0.539], ["C", 0.6655, 0.1653, 0.5371], ["C", 0.8317, 0.4983, 0.5387], ["C", 0.9977, 0.8328, 0.5372], ["C", 0.999, 0.332, 0.537], ["Si", 0.1666, 0.6667, 0.4998], ["Si", 0.333, 1.0, 0.5002], ["Si", 0.1661, 0.1665, 0.4996], ["Si", 0.3334, 0.5002, 0.5002], ["Si", 0.5003, 0.8336, 0.4996], ["Si", 0.4997, 0.3331, 0.4999], ["Si", 0.6667, 0.6669, 0.4996], ["Si", 0.8329, 0.9999, 0.5002], ["Si", 0.6665, 0.1663, 0.4996], ["Si", 0.8328, 0.4995, 0.5001], ["Si", 0.9994, 0.8333, 0.4996], ["Si", 0.9996, 0.3327, 0.4995], ["C", 0.1667, 0.5, 0.4871], ["C", 0.3333, 0.8333, 0.4871], ["C", 0.1667, 1.0, 0.4871], ["C", 0.3333, 0.3333, 0.4871], ["C", 0.5, 0.6667, 0.4871], ["C", 0.5, 0.1667, 0.4871], ["C", 0.6667, 0.5, 0.4871], ["C", 0.8333, 0.8333, 0.4871], ["C", 0.6667, 1.0, 0.4871], ["C", 0.8333, 0.3333, 0.4871], ["C", 0.0, 0.6667, 0.4871], ["C", 0.0, 0.1667, 0.4871], ["Si", 0.1667, 0.5, 0.4491], ["Si", 0.3333, 0.8333, 0.4491], ["Si", 0.1667, 1.0, 0.4491], ["Si", 0.3333, 0.3333, 0.4491], ["Si", 0.5, 0.6667, 0.4491], ["Si", 0.5, 0.1667, 0.4491], ["Si", 0.6667, 0.5, 0.4491], ["Si", 0.8333, 0.8333, 0.4491], ["Si", 0.6667, 1.0, 0.4491], ["Si", 0.8333, 0.3333, 0.4491], ["Si", 0.0, 0.6667, 0.4491], ["Si", 0.0, 0.1667, 0.4491], ["C", 0.1667, 0.6667, 0.4365], ["C", 0.3333, 0.0, 0.4365], ["C", 0.1667, 0.1667, 0.4365], ["C", 0.3333, 0.5, 0.4365], ["C", 0.5, 0.8333, 0.4365], ["C", 0.5, 0.3333, 0.4365], ["C", 0.6667, 0.6667, 0.4365], ["C", 0.8333, 0.0, 0.4365], ["C", 0.6667, 0.1667, 0.4365], ["C", 0.8333, 0.5, 0.4365], ["C", 0.0, 0.8333, 0.4365], ["C", 0.0, 0.3333, 0.4365], ["Si", 0.1667, 0.6667, 0.3986], ["Si", 0.3333, 0.0, 0.3986], ["Si", 0.1667, 0.1667, 0.3986], ["Si", 0.3333, 0.5, 0.3986], ["Si", 0.5, 0.8333, 0.3986], ["Si", 0.5, 0.3333, 0.3986], ["Si", 0.6667, 0.6667, 0.3986], ["Si", 0.8333, 0.0, 0.3986], ["Si", 0.6667, 0.1667, 0.3986], ["Si", 0.8333, 0.5, 0.3986], ["Si", 0.0, 0.8333, 0.3986], ["Si", 0.0, 0.3333, 0.3986], ["C", 1.0, 0.5, 0.386], ["C", 0.1667, 0.8333, 0.386], ["C", 0.0, 0.0, 0.386], ["C", 0.1667, 0.3333, 0.386], ["C", 0.3333, 0.6667, 0.386], ["C", 0.3333, 0.1667, 0.386], ["C", 0.5, 0.5, 0.386], ["C", 0.6667, 0.8333, 0.386], ["C", 0.5, 1.0, 0.386], ["C", 0.6667, 0.3333, 0.386], ["C", 0.8333, 0.6667, 0.386], ["C", 0.8333, 0.1667, 0.386], ["Si", 1.0, 0.5, 0.348], ["Si", 0.1667, 0.8333, 0.348], ["Si", 0.0, 0.0, 0.348], ["Si", 0.1667, 0.3333, 0.348], ["Si", 0.3333, 0.6667, 0.348], ["Si", 0.3333, 0.1667, 0.348], ["Si", 0.5, 0.5, 0.348], ["Si", 0.6667, 0.8333, 0.348], ["Si", 0.5, 1.0, 0.348], ["Si", 0.6667, 0.3333, 0.348], ["Si", 0.8333, 0.6667, 0.348], ["Si", 0.8333, 0.1667, 0.348], ["C", 0.1667, 0.6667, 0.3353], ["C", 0.3333, 0.0, 0.3353], ["C", 0.1667, 0.1667, 0.3353], ["C", 0.3333, 0.5, 0.3353], ["C", 0.5, 0.8333, 0.3353], ["C", 0.5, 0.3333, 0.3353], ["C", 0.6667, 0.6667, 0.3353], ["C", 0.8333, 0.0, 0.3353], ["C", 0.6667, 0.1667, 0.3353], ["C", 0.8333, 0.5, 0.3353], ["C", 0.0, 0.8333, 0.3353], ["C", 0.0, 0.3333, 0.3353], ["H", 0.1667, 0.6667, 0.3139], ["H", 0.3333, 0.0, 0.3139], ["H", 0.1667, 0.1667, 0.3139], ["H", 0.3333, 0.5, 0.3139], ["H", 0.5, 0.8333, 0.3139], ["H", 0.5, 0.3333, 0.3139], ["H", 0.6667, 0.6667, 0.3139], ["H", 0.8333, 0.0, 0.3139], ["H", 0.6667, 0.1667, 0.3139], ["H", 0.8333, 0.5, 0.3139], ["H", 0.0, 0.8333, 0.3139], ["H", 0.0, 0.3333, 0.3139], ["Si", 0.0015, 0.5039, 1.0], ["Si", 0.1678, 0.8326, 0.9999], ["Si", 0.999, 0.0009, 0.0003], ["Si", 0.1672, 0.3353, 0.0004], ["Si", 0.3358, 0.6684, 0.9995], ["Si", 0.3307, 0.1659, 0.9988], ["Si", 0.503, 0.4983, 0.9996], ["Si", 0.6693, 0.8317, 0.0011], ["Si", 0.4994, 0.9955, 0.9988], ["Si", 0.6666, 0.3333, 0.0003], ["Si", 0.8326, 0.6658, 0.0013], ["Si", 0.8346, 0.1671, 0.0005], ["C", 0.1691, 0.6675, 0.0128], ["C", 0.3344, 0.0003, 0.0115], ["C", 0.1659, 0.1665, 0.0128], ["C", 0.3363, 0.5016, 0.0116], ["C", 0.5023, 0.8327, 0.0125], ["C", 0.4986, 0.3305, 0.0124], ["C", 0.6667, 0.6648, 0.0133], ["C", 0.8338, 0.001, 0.013], ["C", 0.6659, 0.1651, 0.0114], ["C", 0.8333, 0.4997, 0.0129], ["C", 0.0006, 0.8339, 0.0122], ["C", 0.9998, 0.3356, 0.0123], ["Si", 0.1672, 0.6667, 0.0505], ["Si", 0.3336, 0.0002, 0.05], ["Si", 0.1666, 0.1663, 0.0505], ["Si", 0.3342, 0.5006, 0.0501], ["Si", 0.5001, 0.833, 0.0504], ["Si", 0.4993, 0.3325, 0.0503], ["Si", 0.6662, 0.6659, 0.0509], ["Si", 0.8336, 0.0004, 0.0508], ["Si", 0.666, 0.166, 0.0501], ["Si", 0.8332, 0.4998, 0.0507], ["Si", 0.0003, 0.8336, 0.0505], ["Si", 0.9998, 0.3339, 0.0504], ["C", 0.1667, 0.5, 0.0631], ["C", 0.3333, 0.8333, 0.0631], ["C", 0.1667, 1.0, 0.0631], ["C", 0.3333, 0.3333, 0.0631], ["C", 0.5, 0.6667, 0.0631], ["C", 0.5, 0.1667, 0.0631], ["C", 0.6667, 0.5, 0.0631], ["C", 0.8333, 0.8333, 0.0631], ["C", 0.6667, 1.0, 0.0631], ["C", 0.8333, 0.3333, 0.0631], ["C", 0.0, 0.6667, 0.0631], ["C", 0.0, 0.1667, 0.0631], ["Si", 0.1667, 0.5, 0.1011], ["Si", 0.3333, 0.8333, 0.1011], ["Si", 0.1667, 1.0, 0.1011], ["Si", 0.3333, 0.3333, 0.1011], ["Si", 0.5, 0.6667, 0.1011], ["Si", 0.5, 0.1667, 0.1011], ["Si", 0.6667, 0.5, 0.1011], ["Si", 0.8333, 0.8333, 0.1011], ["Si", 0.6667, 1.0, 0.1011], ["Si", 0.8333, 0.3333, 0.1011], ["Si", 0.0, 0.6667, 0.1011], ["Si", 0.0, 0.1667, 0.1011], ["C", 0.1667, 0.6667, 0.1138], ["C", 0.3333, 0.0, 0.1138], ["C", 0.1667, 0.1667, 0.1138], ["C", 0.3333, 0.5, 0.1138], ["C", 0.5, 0.8333, 0.1138], ["C", 0.5, 0.3333, 0.1138], ["C", 0.6667, 0.6667, 0.1138], ["C", 0.8333, 0.0, 0.1138], ["C", 0.6667, 0.1667, 0.1138], ["C", 0.8333, 0.5, 0.1138], ["C", 0.0, 0.8333, 0.1138], ["C", 0.0, 0.3333, 0.1138], ["Si", 0.1667, 0.6667, 0.1517], ["Si", 0.3333, 0.0, 0.1517], ["Si", 0.1667, 0.1667, 0.1517], ["Si", 0.3333, 0.5, 0.1517], ["Si", 0.5, 0.8333, 0.1517], ["Si", 0.5, 0.3333, 0.1517], ["Si", 0.6667, 0.6667, 0.1517], ["Si", 0.8333, 0.0, 0.1517], ["Si", 0.6667, 0.1667, 0.1517], ["Si", 0.8333, 0.5, 0.1517], ["Si", 0.0, 0.8333, 0.1517], ["Si", 0.0, 0.3333, 0.1517], ["C", 1.0, 0.5, 0.1642], ["C", 0.1667, 0.8333, 0.1642], ["C", 0.0, 0.0, 0.1642], ["C", 0.1667, 0.3333, 0.1642], ["C", 0.3333, 0.6667, 0.1642], ["C", 0.3333, 0.1667, 0.1642], ["C", 0.5, 0.5, 0.1642], ["C", 0.6667, 0.8333, 0.1642], ["C", 0.5, 1.0, 0.1642], ["C", 0.6667, 0.3333, 0.1642], ["C", 0.8333, 0.6667, 0.1642], ["C", 0.8333, 0.1667, 0.1642], ["Si", 1.0, 0.5, 0.2022], ["Si", 0.1667, 0.8333, 0.2022], ["Si", 0.0, 0.0, 0.2022], ["Si", 0.1667, 0.3333, 0.2022], ["Si", 0.3333, 0.6667, 0.2022], ["Si", 0.3333, 0.1667, 0.2022], ["Si", 0.5, 0.5, 0.2022], ["Si", 0.6667, 0.8333, 0.2022], ["Si", 0.5, 1.0, 0.2022], ["Si", 0.6667, 0.3333, 0.2022], ["Si", 0.8333, 0.6667, 0.2022], ["Si", 0.8333, 0.1667, 0.2022], ["C", 0.1667, 0.6667, 0.2149], ["C", 0.3333, 0.0, 0.2149], ["C", 0.1667, 0.1667, 0.2149], ["C", 0.3333, 0.5, 0.2149], ["C", 0.5, 0.8333, 0.2149], ["C", 0.5, 0.3333, 0.2149], ["C", 0.6667, 0.6667, 0.2149], ["C", 0.8333, 0.0, 0.2149], ["C", 0.6667, 0.1667, 0.2149], ["C", 0.8333, 0.5, 0.2149], ["C", 0.0, 0.8333, 0.2149], ["C", 0.0, 0.3333, 0.2149], ["H", 0.1667, 0.6667, 0.2364], ["H", 0.3333, 0.0, 0.2364], ["H", 0.1667, 0.1667, 0.2364], ["H", 0.3333, 0.5, 0.2364], ["H", 0.5, 0.8333, 0.2364], ["H", 0.5, 0.3333, 0.2364], ["H", 0.6667, 0.6667, 0.2364], ["H", 0.8333, 0.0, 0.2364], ["H", 0.6667, 0.1667, 0.2364], ["H", 0.8333, 0.5, 0.2364], ["H", 0.0, 0.8333, 0.2364], ["H", 0.0, 0.3333, 0.2364], ["O", 0.0687, 0.2, 0.9222], ["Nb", 0.3727, 0.8247, 0.9391], ["O", 0.9766, 0.895, 0.7679], ["Ga", 0.4669, 0.1361, 0.7761], ["O", 0.1287, 0.9878, 0.6273], ["O", 0.5242, 0.4935, 0.9669], ["O", 0.3549, 0.8126, 0.6363], ["Nb", 0.1639, 0.1575, 0.6088], ["O", 0.6435, 0.8364, 0.7209], ["O", 0.5814, 0.3139, 0.7948], ["Nb", 0.4839, 0.8277, 0.6096], ["O", 0.831, 0.6656, 0.9677], ["O", 0.1697, 0.6006, 0.6835], ["O", 0.6895, 0.8273, 0.9686], ["O", 0.6766, 0.6514, 0.9243], ["O", 0.8311, 0.1849, 0.5835], ["O", 0.7952, 0.9657, 0.9213], ["Nb", 0.472, 0.7565, 0.8707], ["O", 0.5265, 0.5133, 0.5831], ["Nb", 0.1738, 0.6914, 0.6549], ["Nb", 0.3489, 0.2922, 0.7226], ["Nb", 0.5066, 0.3831, 0.819], ["O", 0.647, 0.8119, 0.5837], ["O", 0.4437, 0.2393, 0.7448], ["O", 0.6535, 0.3043, 0.5832], ["O", 0.2197, 0.3092, 0.7511], ["O", 0.5444, 0.3307, 0.9154], ["O", 0.8371, 0.1654, 0.9669], ["Nb", 0.6907, 0.7163, 0.8334], ["O", 0.1817, 0.7058, 0.9218], ["Nb", 0.0226, 0.3687, 0.6102], ["Nb", 0.0182, 0.6691, 0.9413], ["O", 0.9948, 0.0064, 0.9666], ["O", 0.1439, 0.5163, 0.6314], ["O", 0.1778, 0.933, 0.832], ["Nb", 0.8383, 0.8776, 0.7427], ["Ga", 0.4157, 0.6493, 0.8009], ["O", 0.9276, 0.8385, 0.7137], ["O", 0.2191, 0.8886, 0.7304], ["O", 0.5218, 0.6909, 0.6274], ["O", 0.4761, 0.7999, 0.9125], ["O", 0.32, 0.2822, 0.6342], ["O", 0.6689, 0.7825, 0.8678], ["O", 0.1966, 0.1255, 0.7061], ["O", 0.0715, 0.1318, 0.8063], ["O", 0.312, 0.1769, 0.583], ["Nb", 0.6737, 0.1797, 0.6094], ["O", 0.0101, 0.4874, 0.5823], ["O", 0.6694, 0.3452, 0.9672], ["O", 0.4103, 0.2192, 0.8416], ["O", 0.7458, 0.9388, 0.7774], ["O", 0.432, 0.706, 0.7657], ["Nb", 0.1309, 0.921, 0.7051], ["O", 0.315, 0.1653, 0.9659], ["O", 0.8752, 0.8264, 0.8205], ["O", 0.3773, 0.8654, 0.861], ["O", 0.0037, 0.5245, 0.9673], ["O", 0.5196, 0.7673, 0.8293], ["O", 0.6166, 0.1174, 0.7609], ["O", 0.0073, 0.6769, 0.6329], ["Nb", 0.1602, 0.3222, 0.7857], ["O", 0.1365, 0.8192, 0.5829], ["Nb", 0.6528, 0.6506, 0.6099], ["O", 0.9779, 0.8179, 0.9275], ["O", 0.3306, 0.3369, 0.802], ["O", 0.6271, 0.505, 0.6365], ["O", 0.1624, 0.3304, 0.9681], ["Nb", 0.0873, 0.9717, 0.8011], ["O", 0.0134, 0.0005, 0.5833], ["O", 0.2232, 0.5071, 0.7989], ["O", 0.4932, 0.9748, 0.9661], ["O", 0.6911, 0.6777, 0.7529], ["O", 0.1515, 0.3204, 0.5831], ["Nb", 0.5691, 0.1712, 0.9053], ["O", 0.1645, 0.8212, 0.9669], ["O", 0.428, 0.4985, 0.7179], ["O", 0.3429, 0.6848, 0.9663], ["O", 0.414, 0.0129, 0.9194], ["O", 0.4626, 0.0268, 0.8099], ["O", 0.5537, 0.5877, 0.8043], ["O", 0.8298, 0.6762, 0.5831], ["Nb", 0.7874, 0.1119, 0.7641], ["O", 0.7654, 0.21, 0.9119], ["O", 0.8275, 0.7959, 0.6251], ["O", 0.348, 0.6973, 0.583], ["Nb", 0.3771, 0.0196, 0.8409], ["O", 0.6425, 0.0027, 0.6243], ["O", 0.6579, 0.5306, 0.8432], ["Nb", 0.0012, 0.8082, 0.6101], ["Nb", 0.4908, 0.3239, 0.6502], ["O", 0.0374, 0.2072, 0.6257], ["O", 0.8396, 0.5226, 0.9261], ["Nb", 0.8106, 0.8178, 0.9407], ["O", 0.9528, 0.2645, 0.7807], ["O", 0.8416, 0.3159, 0.6275], ["O", 0.1703, 0.8535, 0.6733], ["O", 0.3496, 0.5755, 0.8704], ["O", 0.5478, 0.1405, 0.8703], ["O", 0.8774, 0.0741, 0.7347], ["O", 0.2614, 0.049, 0.783], ["Ga", 0.1636, 0.1775, 0.9522], ["Nb", 0.8839, 0.157, 0.9314], ["O", 0.5444, 0.1964, 0.636], ["Nb", 0.652, 0.4717, 0.9418], ["Nb", 0.527, 0.6707, 0.7385], ["O", 0.5141, 0.0003, 0.5833], ["O", 0.4627, 0.3127, 0.6868]]}, "definitions": "The barrier for holes is the channel's valence edge less the insulator's, and that for electrons is the insulator's conduction edge less the channel's. By our own rule, the glass's valence edge passes over one filled level for every 20 anions, which in oxides usually puts it 0.2 to 0.7 eV under the highest, and with nitrogen can put it further. Its conduction edge passes over up to as many empty levels that are spread over fewer than ten atoms.", "notes_on_the_results": {"known_limit": "Against 12 measured cases on GaN and SiC, ten of this method's conduction edges were within about 0.8 eV, as often high as low. MgO's was about 3 eV too low, and that of an oxide of Al and Ti 1.5 eV too high. So a change in the barrier for electrons between insulators was no better than predicting none. "}, "run_times": ["r²SCAN and HSE06 on the channel's crystal (8 atoms): 8 s on 16 vCPUs (Intel Xeon).", "melt, quench and vibrations of the glass with PET-MAD, 6 runs (102 atoms): 2,081 to 2,597 s each on 4 vCPUs (AMD EPYC).", "r²SCAN relaxation of the glass in the DFT code, 6 runs (102 atoms): 242 to 1,016 s each on 16 vCPUs (AMD EPYC, Intel Xeon).", "levels of the glass in the DFT code, once with HSE06 and twice with dielectric-dependent PBE0, 6 runs (102 atoms): 358 to 429 s each on 16 vCPUs (AMD EPYC).", "melt and quench of the insulator on the channel with PET-MAD, 10 runs (275 atoms): 618 to 1,947 s each on 16 vCPUs (AMD EPYC, Intel Xeon).", "r²SCAN relaxation of the stack in the DFT code, 10 runs (371 atoms): 246 to 676 s each on 16 vCPUs (AMD EPYC, Intel Xeon)."]}